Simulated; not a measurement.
{"material": "amorphous SiO₂/largely crystalline HfO₂ with an oxide layer of 75% Al and 25% Sc", "family": "dipole layers between amorphous silica and largely crystalline hafnia", "design": {"dopant": "Sc", "codopant": "Al", "share": 75}, "added_cations_1e14_per_cm2": {"Al": 5.44, "Sc": 1.81}, "method": "Learned potentials made this structure. NEP89 quenched the two films, and PET-MAD relaxed them, and then, with every mass set to 25 u, melted the middle of the stack at 5000 K, held it at 3200 K for 4.5 ps, cooled it to 1400 K in 9 ps and then to 100 K, and relaxed it. r²SCAN at 500 eV (PAW, Γ point, dipole correction) then relaxed it for up to 12 steps, towards 0.12 eV/Å. Atoms tagged 0 stayed where the potentials put them, and those tagged 2 moved as one body. The undoped stacks' and crystalline oxides' values were calculated beforehand in the DFT code, with the same PAW files. A threshold shift is the vacuum step of a blank, which is the same stack with a layer of HfO₂, less this stack's.", "check_against_measurements": "This method missed its check: for six elements, differences between mean shifts were 0.32 V off, where 0.25 was allowed and predicting no change gives 0.44. That supports a large change's direction, and not its size. The other quantities are unchecked. Measured with Al alone, in other stacks: +40 mV for each 10¹⁴/cm² (Suarez-Segovia et al., IEEE Electron Device Letters), and +0.12 V for 0.56 nm of its oxide (Zheng et al., IEEE Transactions on Electron Devices, 2022). Measured with Sc alone, in other stacks: −0.05 V for a whole film of its oxide, with fixed charge taken out (Adachi et al., ECS Transactions 11(4), 157, 2007).", "limits": "There is no silicon channel, gate metal or fixed charge, and the layer was put at the interface by hand. The potentials have no explicit long-range electrostatics. PET-MAD's energies favour large dipoles more than r²SCAN's do, so it probably exaggerates differences between layers. The slab's free faces can set its gap. The melt's height is fixed by an assumed volume for each oxide, which the added thickness mostly repeats.", "note": "This is one small glass. Its step scatters from glass to glass by 0.6 to 1.2 V, depending on the layer, so only the mean of many is a prediction. A state's shares are as the DFT code divides it among the atoms, and another division would give other shares.", "zero_of_the_shifts": "The blank only adds HfO₂ to HfO₂, which should shift nothing, yet its vacuum step lies 0.26 ± 0.05 V from that of the stack with no layer, for an unknown cause. So the zero of these shifts is unsure by about that much, and those from the blank were mostly more negative than the measured ones.", "threshold_shift_of_all_cells_V": {"mean": 0.098, "standard_error": 0.076, "cells": 128, "mean_from_the_stack_with_no_layer": 0.363}, "r2SCAN": {"vacuum_step_hafnia_less_silica_eV": -2.268, "slab_gap_eV": 3.457, "highest_filled_state_shares": {"Si": 0.01, "O": 0.93, "Hf": 0.0, "Al": 0.02, "Sc": 0.04}, "lowest_empty_state_shares": {"Si": 0.0, "O": 0.44, "Hf": 0.49, "Al": 0.01, "Sc": 0.05}, "threshold_shift_V": -0.037, "largest_force_left_eV_per_angstrom": 0.096, "dopants": {"Al": {"effective_coordination_number": 4.13, "oxygen_bond_angstrom": 1.786, "share_of_its_oxygens_on_Si": 0.45, "share_of_its_oxygens_on_Hf": 0.55}, "Sc": {"effective_coordination_number": 3.98, "oxygen_bond_angstrom": 2.035, "share_of_its_oxygens_on_Si": 0.33, "share_of_its_oxygens_on_Hf": 0.56}}, "Si_O_Si_bridges": 41, "oxygens_on_one_Si": 14, "O_O_bonds": 0}, "structure_from_the_learned_potentials": {"cell_angstrom": [10.5, 10.5, 29.0], "elements": "Si O Si Si Si O O Si O O Si O O O O O Si O Si O O O O Si O Si Si O O O O Si O O O Si Si Si O O O Si Si Si Si O Si O O O O O O Si O O Si O O O O O O O O O Si O O Si O O Hf Hf O O O O Hf O Hf O O O O O O O Hf O O O O Hf Hf O O O Hf Hf O O Hf Hf O O O Hf O O O O O O O Hf Hf O Hf O O O O O O O O Hf O Hf O Hf Hf O O Hf O Hf O Hf O Hf Hf O Al O Al O O Al O Al O O O O O Sc O Al O O Sc Al", "tags": "00010100000110000111010101100011010000111011011010101100001101001110101121222121112211121121222212212221221122112221221111221112121121122122111111111111111111111111", "positions_angstrom": [[4.517, 4.554, 6.399], [3.075, 4.313, 7.092], [4.161, 9.939, 6.416], [9.394, 8.269, 12.55], [8.043, 7.101, 6.482], [6.734, 7.835, 14.914], [4.951, 3.144, 5.742], [3.866, 0.668, 8.897], [1.1, 3.578, 8.759], [8.564, 9.489, 8.847], [5.426, 1.963, 6.759], [9.95, 1.526, 12.294], [7.524, 2.772, 12.345], [9.339, 2.092, 8.487], [1.422, 2.11, 6.652], [8.844, 5.83, 5.885], [1.598, 0.598, 7.232], [7.958, 0.981, 10.54], [6.938, 6.887, 13.553], [8.956, 9.43, 11.552], [9.036, 8.365, 6.544], [5.838, 7.179, 12.411], [6.899, 2.22, 7.325], [0.117, 4.49, 13.685], [2.257, 0.732, 8.711], [5.706, 7.736, 10.876], [8.041, 9.869, 10.325], [7.51, 6.721, 7.979], [4.508, 1.939, 8.113], [8.569, 0.456, 6.59], [2.132, 9.41, 11.667], [4.318, 10.4, 14.65], [5.689, 4.797, 7.506], [1.769, 7.889, 13.744], [2.621, 10.382, 6.196], [6.006, 6.187, 8.278], [9.541, 4.578, 6.6], [8.461, 1.982, 7.106], [4.338, 8.566, 10.876], [5.777, 6.443, 9.874], [0.154, 7.625, 11.79], [9.264, 9.726, 7.38], [1.3, 7.048, 15.021], [1.707, 7.886, 12.096], [1.624, 3.633, 7.206], [0.942, 0.594, 14.239], [0.874, 1.702, 13.011], [5.227, 0.574, 5.944], [6.742, 8.92, 10.487], [0.638, 4.596, 6.341], [2.607, 6.738, 11.501], [5.017, 7.252, 7.557], [3.714, 9.19, 15.485], [3.683, 9.871, 11.54], [9.304, 4.631, 8.234], [4.519, 5.859, 5.408], [5.155, 7.275, 5.931], [0.322, 10.137, 7.425], [0.798, 4.791, 12.281], [4.11, 0.603, 10.517], [6.736, 7.377, 5.547], [1.517, 4.85, 18.505], [4.384, 8.617, 5.509], [4.37, 9.854, 8.055], [6.759, 5.442, 14.297], [9.609, 8.9, 13.998], [8.679, 2.156, 11.449], [8.979, 3.137, 6.084], [4.25, 10.28, 13.023], [10.008, 3.449, 9.119], [5.843, 0.336, 15.065], [9.457, 3.348, 10.614], [3.736, 2.852, 22.072], [2.382, 6.58, 19.445], [8.98, 1.441, 21.587], [3.738, 1.479, 23.546], [1.989, 3.97, 21.77], [3.722, 2.648, 19.906], [0.238, 2.855, 22.067], [0.219, 2.555, 19.958], [8.677, 0.838, 19.644], [0.567, 5.642, 14.798], [5.485, 1.441, 21.586], [3.734, 6.739, 23.517], [0.982, 0.034, 16.627], [2.328, 7.986, 17.909], [7.29, 2.459, 20.0], [1.991, 9.226, 21.758], [5.497, 8.81, 19.094], [4.838, 4.73, 16.303], [7.237, 4.3, 23.591], [9.128, 5.103, 18.737], [3.733, 4.297, 23.592], [0.24, 8.11, 22.038], [5.485, 5.448, 23.156], [8.985, 3.967, 21.775], [8.948, 0.119, 15.791], [3.743, 9.536, 23.576], [8.99, 0.185, 23.164], [0.581, 9.066, 17.98], [5.485, 3.967, 21.78], [0.239, 4.3, 23.585], [7.24, 8.106, 22.042], [3.493, 3.826, 18.018], [0.236, 6.739, 23.51], [5.482, 6.694, 21.564], [2.077, 2.143, 17.937], [8.787, 7.016, 19.093], [5.494, 9.224, 21.761], [1.989, 6.699, 21.56], [0.269, 7.572, 19.569], [0.848, 2.999, 14.101], [7.234, 1.482, 23.548], [0.241, 9.537, 23.576], [0.239, 1.481, 23.537], [1.628, 1.918, 15.863], [3.741, 8.107, 22.04], [7.234, 6.74, 23.519], [5.543, 1.577, 19.478], [3.806, 7.983, 19.977], [6.862, 10.473, 19.685], [8.749, 1.842, 18.02], [8.981, 6.696, 21.561], [7.243, 9.536, 23.582], [5.118, 2.466, 17.681], [9.065, 9.011, 18.072], [0.536, 10.466, 19.424], [1.988, 5.448, 23.149], [3.904, 5.414, 19.055], [7.234, 2.853, 22.073], [10.352, 2.812, 16.456], [5.552, 2.241, 15.635], [8.986, 5.447, 23.151], [7.822, 7.046, 17.224], [7.115, 7.83, 19.873], [5.492, 0.185, 23.165], [1.993, 1.443, 21.585], [10.406, 3.668, 18.365], [8.989, 9.224, 21.759], [1.992, 0.185, 23.162], [2.593, 3.712, 16.129], [2.239, 1.056, 19.578], [7.705, 9.029, 16.363], [3.279, 4.618, 13.5], [2.503, 5.075, 11.92], [2.785, 6.565, 15.689], [7.393, 3.71, 13.828], [2.264, 1.797, 12.276], [5.036, 7.478, 17.423], [3.44, 4.911, 15.171], [4.053, 0.067, 19.273], [8.859, 1.843, 16.276], [5.521, 3.121, 13.909], [3.541, 3.998, 11.034], [6.299, 9.691, 17.415], [3.577, 1.326, 15.155], [9.071, 4.271, 13.845], [6.265, 6.219, 16.292], [7.536, 2.705, 15.492], [0.034, 9.848, 15.125], [8.336, 7.066, 12.791], [0.504, 8.116, 15.983], [3.991, 2.844, 12.391], [3.553, 7.919, 16.622]]}, "structure_after_r2SCAN": {"cell_angstrom": [10.5, 10.5, 29.0], "elements": "Si O Si Si Si O O Si O O Si O O O O O Si O Si O O O O Si O Si Si O O O O Si O O O Si Si Si O O O Si Si Si Si O Si O O O O O O Si O O Si O O O O O O O O O Si O O Si O O Hf Hf O O O O Hf O Hf O O O O O O O Hf O O O O Hf Hf O O O Hf Hf O O Hf Hf O O O Hf O O O O O O O Hf Hf O Hf O O O O O O O O Hf O Hf O Hf Hf O O Hf O Hf O Hf O Hf Hf O Al O Al O O Al O Al O O O O O Sc O Al O O Sc Al", "tags": "00010100000110000111010101100011010000111011011010101100001101001110101121222121112211121121222212212221221122112221221111221112121121122122111111111111111111111111", "positions_angstrom": [[4.517, 4.554, 6.399], [3.075, 4.313, 7.092], [4.161, 9.939, 6.416], [9.606, 8.036, 12.483], [8.043, 7.101, 6.482], [6.994, 7.566, 14.874], [4.951, 3.144, 5.742], [3.866, 0.668, 8.897], [1.1, 3.578, 8.759], [8.564, 9.489, 8.847], [5.426, 1.963, 6.759], [10.216, 1.393, 12.182], [7.724, 2.55, 12.399], [9.339, 2.092, 8.487], [1.422, 2.11, 6.652], [8.844, 5.83, 5.885], [1.598, 0.598, 7.232], [8.126, 0.828, 10.617], [7.122, 6.67, 13.48], [9.259, 9.238, 11.489], [9.036, 8.365, 6.544], [5.941, 7.006, 12.438], [6.899, 2.22, 7.325], [0.386, 4.23, 13.635], [2.257, 0.732, 8.711], [5.835, 7.614, 10.915], [8.205, 9.728, 10.386], [7.51, 6.721, 7.979], [4.508, 1.939, 8.113], [8.569, 0.456, 6.59], [2.269, 9.203, 11.623], [4.599, 10.103, 14.578], [5.689, 4.797, 7.506], [2.054, 7.616, 13.661], [2.621, 10.382, 6.196], [6.006, 6.187, 8.278], [9.541, 4.578, 6.6], [8.461, 1.982, 7.106], [4.492, 8.466, 10.82], [5.846, 6.354, 9.886], [0.366, 7.345, 11.769], [9.264, 9.726, 7.38], [1.623, 6.756, 14.935], [1.925, 7.643, 12.016], [1.624, 3.633, 7.206], [1.15, 0.337, 14.155], [1.12, 1.471, 12.945], [5.227, 0.574, 5.944], [6.936, 8.768, 10.652], [0.638, 4.596, 6.341], [2.824, 6.509, 11.386], [5.017, 7.252, 7.557], [4.043, 8.854, 15.391], [3.798, 9.744, 11.493], [9.304, 4.631, 8.234], [4.519, 5.859, 5.408], [5.155, 7.275, 5.931], [0.322, 10.137, 7.425], [1.047, 4.534, 12.221], [4.192, 0.508, 10.494], [6.736, 7.377, 5.547], [1.863, 4.497, 18.435], [4.384, 8.617, 5.509], [4.37, 9.854, 8.055], [6.993, 5.206, 14.205], [9.822, 8.6, 13.968], [8.877, 2.02, 11.448], [8.979, 3.137, 6.084], [4.442, 10.058, 12.961], [10.008, 3.449, 9.119], [6.134, 0.036, 14.943], [9.512, 3.296, 10.63], [4.1, 2.429, 21.981], [2.721, 6.224, 19.347], [9.344, 1.018, 21.496], [4.102, 1.056, 23.455], [2.353, 3.546, 21.679], [4.079, 2.267, 19.823], [0.602, 2.432, 21.976], [0.578, 2.179, 19.876], [9.05, 0.427, 19.539], [0.854, 5.371, 14.74], [5.849, 1.018, 21.495], [4.098, 6.316, 23.426], [1.277, -0.277, 16.542], [2.662, 7.654, 17.826], [7.649, 2.065, 19.914], [2.356, 8.803, 21.667], [5.844, 8.455, 19.018], [5.142, 4.444, 16.253], [7.601, 3.877, 23.499], [9.484, 4.749, 18.65], [4.097, 3.874, 23.501], [0.604, 7.686, 21.947], [5.849, 5.024, 23.065], [9.349, 3.544, 21.684], [9.236, -0.154, 15.723], [4.107, 9.112, 23.485], [9.354, -0.238, 23.073], [0.912, 8.725, 17.88], [5.849, 3.544, 21.689], [0.603, 3.877, 23.494], [7.604, 7.683, 21.951], [3.832, 3.492, 17.928], [0.6, 6.316, 23.419], [5.846, 6.271, 21.473], [2.405, 1.812, 17.843], [9.129, 6.658, 18.986], [5.858, 8.801, 21.67], [2.353, 6.276, 21.469], [0.606, 7.21, 19.474], [1.115, 2.746, 14.046], [7.598, 1.058, 23.456], [0.605, 9.114, 23.485], [0.603, 1.058, 23.446], [1.924, 1.609, 15.777], [4.105, 7.684, 21.949], [7.598, 6.317, 23.428], [5.914, 1.207, 19.383], [4.164, 7.602, 19.892], [7.221, 10.09, 19.603], [9.097, 1.485, 17.953], [9.345, 6.273, 21.47], [7.608, 9.113, 23.49], [5.464, 2.133, 17.61], [9.393, 8.716, 18.018], [0.919, 10.102, 19.336], [2.352, 5.024, 23.058], [4.248, 5.064, 18.977], [7.598, 2.43, 21.982], [10.651, 2.513, 16.386], [5.831, 1.926, 15.565], [9.35, 5.024, 23.06], [8.176, 6.72, 17.125], [7.461, 7.444, 19.782], [5.856, -0.238, 23.074], [2.357, 1.02, 21.494], [10.754, 3.31, 18.296], [9.353, 8.801, 21.668], [2.356, -0.238, 23.071], [2.927, 3.39, 16.033], [2.609, 0.703, 19.469], [8.041, 8.724, 16.275], [3.534, 4.385, 13.4], [2.74, 4.844, 11.828], [3.103, 6.259, 15.593], [7.645, 3.499, 13.842], [2.536, 1.523, 12.266], [5.359, 7.164, 17.344], [3.767, 4.596, 15.074], [4.413, -0.303, 19.172], [9.15, 1.562, 16.211], [5.72, 2.897, 13.914], [3.751, 3.747, 10.937], [6.642, 9.37, 17.332], [3.855, 0.988, 15.148], [9.338, 4.034, 13.834], [6.58, 5.92, 16.234], [7.809, 2.436, 15.456], [0.31, 9.557, 15.049], [8.477, 6.883, 12.656], [0.815, 7.818, 15.899], [4.254, 2.618, 12.293], [3.876, 7.596, 16.534]]}, "run_times": ["melt and quench of 2 cells with the learned potential PET-MAD, 64 runs (164 atoms): 2,439 to 7,395 s each on 4 vCPUs (AMD EPYC, Intel Xeon).", "r²SCAN relaxation, 128 runs (164 atoms): 96 to 941 s each on 16 vCPUs (AMD EPYC, Intel Xeon).", "HSE06 single point, 4 runs (164 atoms): 360 to 808 s each on 16 vCPUs (AMD EPYC, Intel Xeon)."]}